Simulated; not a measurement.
{"formula": "Sr3MoO6", "space_group": "C2/m", "property": "spin–orbit splittings at the band edges", "method": {"name": "r²SCAN with spin–orbit coupling", "program": "dft", "known_error": "In our tests on 11 semiconductors with no atom heavier than tellurium, r²SCAN's split-off energies were typically 5% under the measured ones (in Carrier and Wei, arXiv:cond-mat/0403409), while its gaps are usually too narrow, and its spin splittings have had only one test against measurement (Sakano et al., arXiv:1205.3005)."}, "notes": ["The bands, and so the gap, were made self-consistent with spin–orbit coupling, with no atom moved.", "The crystal has an inversion, which with time reversal keeps every level twofold, so no band's spins are split.", "Coordinates of k are in the reciprocal axes of the conventional cell.", "The remaining notes are on the crystal's structure and ground state.", "The gap in r²SCAN is typically 20 to 30% too narrow, by our tests."], "values": {"r²SCAN_gap_without_the_coupling_eV": 2.58, "r²SCAN_gap_with_the_coupling_eV": 2.58, "valence_top_at": "zone-boundary point k = (0, 0, 0.5)", "conduction_bottom_at": "zone-boundary point k = (1, 0, 0)", "valence_spin_splitting_meV": 0, "valence_spin_splitting_coefficient_α_eV_Å": 0, "conduction_spin_splitting_meV": 0, "conduction_spin_splitting_coefficient_α_eV_Å": 0}, "structure": {"cell": {"a": 10.072, "b": 5.887, "c": 5.981, "beta": 123.44}, "sites": [["Sr", "2a", 0, 0, 0], ["Sr", "4i", 0.2442, 0, 0.7227], ["Mo", "2d", 0, 0.5, 0.5], ["O", "4i", 0.2882, 0, 0.1796], ["O", "8j", 0.064, 0.271, 0.3481]], "relaxed_in": "r²SCAN", "starting_structure": "a calculated one from the Alexandria database"}, "ground_state": {"method": "r²SCAN", "program": "dft", "energy_above_hull_meV_per_atom": 32, "magnetic_order": "none"}, "notes_on_the_results": {"notes": ["Without the coupling, neither edge is a threefold level that lies clear of the other bands, so no split-off energy is given.", "The remaining notes are on the crystal's structure and ground state.", "The crystal lies 32 meV per atom above another structure of this formula, one built by analogy with a form of Sr₃WO₆, in space group P1."]}, "run_times": {"this_property": ["r²SCAN+SOC single point with band energies (10 atoms, 4×4×4 k-mesh, with a search for the band edges over many further k-points): 9 s on 16 vCPUs (AMD EPYC)."]}}